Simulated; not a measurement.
{"series": "Loss of O from MO as an atom, in the gas", "what_changes": "the central atom, M", "about": "These values are gathered from the members' own records, and the series may have further members that aren't given here. A pair of members is compared in the methods that have both. The methods disagree on it if two put it in opposite orders, each by more than any stated margin, and it's otherwise too close to tell if one is within that margin. Signs are counted likewise. A percentage is null where the mean size is within the margin. Agreement between methods doesn't show that they're right.", "quantities": [{"quantity": "the reaction's enthalpy at 298 K, in kJ/mol", "methods_and_checks": ["Single points, in Gaussian bases, on PBE0-D3(BJ) structures, with shared vibrational and spin–orbit terms. CCSD(T) is in a triple-zeta basis, with MP2's correction to quadruple zeta. A member may never have been made. The check that follows covers only the members that are marked as within it. On 30 measured transition metals' bond enthalpies (nearly all to F, Cl or methyl, and none of them to Zr or Hf), ωB97M-V is off by a mean of 18 kJ/mol (4.8%), and passes the marks that were set beforehand."], "members": [{"member": "CrO", "note": "ωB97M-V's reaction energy is 44 kJ/mol below CCSD(T)'s 454 (both electronic), so the main value is unsure. CCSD(T) is unsure for CrO, whose T1 diagnostic is 0.063.", "ωB97M-V": 408.4, "PBE0-D3(BJ)": 401.0, "r²SCAN-D4": 453.8, "ωB97M(2)": 467.9, "CCSD(T)": 452.2}, {"member": "MoO", "ωB97M-V": 499.1, "PBE0-D3(BJ)": 487.0, "r²SCAN-D4": 515.1, "ωB97M(2)": 535.3, "CCSD(T)": 511.0}, {"member": "WO", "note": "WO has a degenerate ground state, whose spin–orbit lowering (about 14 kJ/mol to first order) is treated only roughly, and may be missed in part or wholly. Every method shares that error. The methods disagree on the spin of WO: the broken-symmetry singlet (a mixture of spins, with ⟨S²⟩ = 1.00 in ωB97M-V) is lower in r²SCAN-D4. Every value is for the triplet. In ωB97M-V the quintet of W is only 12 kJ/mol higher, which is too little to be sure of its spin.", "ωB97M-V": 690.9, "PBE0-D3(BJ)": 644.5, "r²SCAN-D4": 655.5, "ωB97M(2)": 725.5, "CCSD(T)": 708.9}, {"member": "RuO", "note": "RuO has a degenerate ground state, whose spin–orbit lowering (about 12 kJ/mol to first order) is treated only roughly, and may be missed in part or wholly. Every method shares that error. Ru has a degenerate ground state, whose spin–orbit lowering (about 17 kJ/mol to first order) is treated only roughly, and may be missed in part or wholly. Every method shares that error. CCSD(T) is unsure for RuO, whose T1 diagnostic is 0.042.", "ωB97M-V": 448.6, "PBE0-D3(BJ)": 449.6, "r²SCAN-D4": 504.1, "ωB97M(2)": 473.1, "CCSD(T)": 461.5}, {"member": "OsO", "note": "OsO has a degenerate ground state, whose spin–orbit lowering (about 37 kJ/mol to first order) is treated only roughly, and may be missed in part or wholly. Every method shares that error. The methods disagree on the spin of OsO: the broken-symmetry singlet (a mixture of spins, with ⟨S²⟩ = 0.99 in ωB97M-V) is lower in ωB97M(2). Every value is for the quintet. The methods disagree on the spin of OsO: the triplet is lower in ωB97M(2). Every value is for the quintet. Os has a degenerate ground state, whose spin–orbit lowering (about 39 kJ/mol to first order) is treated only roughly, and may be missed in part or wholly. Every method shares that error. The DFT code warned of OsO in CCSD(T) (reference not lowest), so that method's value is less sure.", "ωB97M-V": 465.5, "PBE0-D3(BJ)": 496.4, "r²SCAN-D4": 546.9, "ωB97M(2)": 499.5, "CCSD(T)": 478.8}], "agreement": {"margin": 4.0, "all methods": {"on_each_member's_sign": {"agree": 5, "disagree": 0}, "on_each_pair's_order": {"agree": 9, "disagree": 1}}, "PBE0-D3(BJ) against ωB97M-V": {"on_each_member's_sign": {"agree": 5, "disagree": 0}, "on_each_pair's_order": {"agree": 9, "disagree": 1}, "mean_difference": -6.8, "mean_absolute_difference_as_percent_of_the_mean_size": 3.9, "mean_absolute_difference_in_changes_between_members_as_percent_of_their_mean_size": 27.2}, "r²SCAN-D4 against ωB97M-V": {"on_each_member's_sign": {"agree": 5, "disagree": 0}, "on_each_pair's_order": {"agree": 9, "disagree": 1}, "mean_difference": 32.6, "mean_absolute_difference_as_percent_of_the_mean_size": 9.3, "mean_absolute_difference_in_changes_between_members_as_percent_of_their_mean_size": 44.4}, "ωB97M(2) against ωB97M-V": {"on_each_member's_sign": {"agree": 5, "disagree": 0}, "on_each_pair's_order": {"agree": 10, "disagree": 0}, "mean_difference": 37.8, "mean_absolute_difference_as_percent_of_the_mean_size": 7.5, "mean_absolute_difference_in_changes_between_members_as_percent_of_their_mean_size": 11.7}, "CCSD(T) against ωB97M-V": {"on_each_member's_sign": {"agree": 5, "disagree": 0}, "on_each_pair's_order": {"agree": 10, "disagree": 0}, "mean_difference": 20.0, "mean_absolute_difference_as_percent_of_the_mean_size": 4.0, "mean_absolute_difference_in_changes_between_members_as_percent_of_their_mean_size": 11.2}}}, {"quantity": "the length of the bond that breaks, in Å", "methods_and_checks": ["Relaxed in PBE0-D3(BJ), in the DFT code. On 33 measured gas-phase bond lengths, PBE0-D3(BJ) is off by a mean of 0.009 Å (0.5%), and passes the marks that were set beforehand."], "members": [{"member": "CrO", "PBE0-D3(BJ)": 1.602}, {"member": "MoO", "PBE0-D3(BJ)": 1.682}, {"member": "WO", "PBE0-D3(BJ)": 1.643}, {"member": "RuO", "PBE0-D3(BJ)": 1.693}, {"member": "OsO", "PBE0-D3(BJ)": 1.702}]}]}